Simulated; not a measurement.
{"material": "amorphous W₅₆B₂₆Mg₁₈", "family": "amorphous metals", "design": {"base": "W", "second": "Mg", "second_percent": 18, "third": "B", "third_percent": 26, "fourth": null, "fourth_percent": 0}, "nominal_atomic_percent": {"B": 26.0, "Mg": 18.0, "W": 56.0}, "method": "The learned potential PET-MAD-S 1.6 cooled 6 melts of about 100 atoms (starting temperature 4500 K) at 120 K/ps, with its pressure corrected to DFT's, to 45% of their starting temperature, and then to 300 K in a few ps. r²SCAN then relaxed each glass's atoms and volume at 0 K. So fast a quench leaves more disorder than a real glass has, and the composition may really crystallise or unmix. VASP then calculated the cells in r²SCAN at one k-point, without spin. A cell counts as relaxed if no force is over 0.15 eV/Å. A learned potential proposes how the ions follow a strain, and directions in which it slides are pinned. That can leave one cell's modulus a fifth too high. The moduli are Voigt's averages, an upper bound. Neighbours are counted within the mean of their solid-angle shells (but within 0.4 Å of the sum of their covalent radii for a pair of B or P with B, Si, P or Ge), and their means are over the atoms. The mean bond length averages each kind of bond's median. In the list of neighbours alone, the pairs of Mg with any metal are instead counted up to the first minimum in each pair's radial distribution function, pooled over our metallic glasses: 4.00 Å for Mg–Mg and 3.88 Å for Mg–W. Those minima are broad, and cutoffs that were 0.1 Å shorter would lower the count around Mg by 3%. The longest of those pairs needn't touch. The solid-angle shells leave out a large atom's furthest neighbours, so the mean coordination number is under this list's average of 12.1, and the mean bond length is shorter than it would be over this list's pairs. Counts up to those minima weren't in the check against measurements. The formation energy is from the elements' crystals and molecules, whose runs had their own cutoff and k-meshes, with no correction.", "check_against_measurements": {"summary": "Against measurements on amorphous metals, this method's mean error, and its root-mean-square error in a change, were: density 3% high and 9% (31 cases); Young's modulus 9% low and 17% (58 cases, and 2 with no value). Over amorphous materials of all sorts, they were 1% high and 2% for 50 bond lengths, and 1% high and 13% for 53 coordination numbers. No formation energy or thermal conductivity was compared. Magnetisations were compared almost only for alloys rich in Fe, Co and Ni. The spins start parallel, so a dilute alloy can keep a moment here and really be no ferromagnet, as Co₄₅Y₅₅ did, with 0.12 T.", "properties": {"density": {"bar": "missed, with an error in a change of 9%, against a bar of 5.5% and 80% for predicting no change", "least_change_taken_as_resolved": "10%"}, "Young's modulus": {"bar": "missed, with an error in a change of 17% (20% among films), against a bar of 11% and 81% for predicting no change", "least_change_taken_as_resolved": "22%"}}}, "caution": "Some of these results are doubtful; see the notes after them.", "density_g_per_cm3": {"mean": 12.651, "standard_error": 0.024, "cells": 6}, "youngs_modulus_gpa": null, "mean_coordination": {"mean": 11.673, "standard_error": 0.039, "cells": 6}, "mean_bond_length_angstrom": {"mean": 2.716, "standard_error": 0.003, "cells": 6}, "formation_energy_ev_per_atom": {"mean": 0.222, "standard_error": 0.007, "cells": 6}, "reuss_lower_bound_on_youngs_modulus_gpa": null, "neighbours": {"B": {"B": {"number": 0.859, "median_distance_angstrom": 1.811}, "Mg": {"number": 1.141, "median_distance_angstrom": 2.58}, "W": {"number": 6.41, "median_distance_angstrom": 2.332}}, "Mg": {"B": {"number": 1.648, "median_distance_angstrom": 2.58}, "Mg": {"number": 5.111, "median_distance_angstrom": 3.079}, "W": {"number": 6.815, "median_distance_angstrom": 3.008}}, "W": {"B": {"number": 2.976, "median_distance_angstrom": 2.332}, "Mg": {"number": 2.19, "median_distance_angstrom": 3.008}, "W": {"number": 8.238, "median_distance_angstrom": 2.878}}}, "notes_on_the_results": {"known_limit": "A later test found that the cells of amorphous W₅₆B₂₆Mg₁₈ have partly unmixed. On average, Mg is 36% of the atoms in a cell's richer half and 4% in the other, where a random mix would give about 24% and 11%. The means over the cells may therefore depend on their size, and needn't be a uniform film's.", "why_null": "Values of youngs_modulus_gpa and reuss_lower_bound_on_youngs_modulus_gpa that aren't known to be sound are left out."}, "run_times": ["melt and quench on the learned potential PET-MAD-S 1.6 (with VASP's single points, to correct its pressure), 6 runs (100 atoms): 4,742 to 5,992 s each on 4 vCPUs (AMD EPYC).", "r²SCAN relaxation in VASP, 6 runs (100 atoms): 970 to 4,231 s each on 16 vCPUs (AMD EPYC).", "r²SCAN elastic constants in VASP, 6 runs (100 atoms): 2,020 to 2,897 s each on 16 vCPUs (AMD EPYC)."]}